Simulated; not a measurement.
{"material": "an amorphous solid of 12.1% Na₂O, 13.5% K₂O, 15.9% BaO, 4.3% Al₂O₃, 54.2% P₂O₅ by moles", "nominal_atomic_percent": {"Al": 1.69, "Ba": 3.13, "K": 5.31, "Na": 4.75, "O": 63.86, "P": 21.27}, "how_its_cells_were_made": "The learned potential PET-MAD-S 1.6 cooled 6 melts of about 101 atoms (starting temperature 2800 to 3200 K) at 61 to 71 K/ps, with its pressure corrected to DFT's, to 45% of their starting temperature, and then to 300 K in a few ps. VASP, in r²SCAN+rVV10 without spin, then relaxed each glass's atoms and volume at 0 K. Springs kept the hot anions from pairing. So fast a quench leaves more disorder than a real glass has, and the composition may really crystallise or unmix.", "cell": "Number 1 of 6. One cell's values scatter about the glass's.", "atoms_in_the_cell": {"Al": 2, "Ba": 3, "K": 5, "Na": 5, "O": 66, "P": 22}, "structure": {"method": "A learned potential's quench, last relaxed in r²SCAN+rVV10 by our DFT code.", "cubic_cell_side_angstrom": 11.268, "positions_angstrom": {"Al": [[7.99, 6.89, 0.4], [1.67, 1.2, 8.39]], "Ba": [[2.78, 6.91, 7.35], [5.63, 3.22, 4.58], [10.03, 3.96, 9.78]], "K": [[10.74, 4.94, 5.0], [7.18, 11.23, 3.77], [2.17, 4.01, 2.35], [0.9, 10.48, 4.54], [3.68, 9.79, 9.4]], "Na": [[7.93, 7.29, 4.03], [4.48, 2.78, 9.14], [4.34, 9.28, 4.59], [6.81, 0.24, 8.12], [10.18, 2.35, 2.68]], "O": [[2.38, 1.15, 10.17], [10.46, 9.16, 9.34], [4.61, 1.35, 2.9], [7.59, 3.56, 8.98], [4.96, 5.3, 11.11], [4.32, 7.16, 9.54], [6.19, 9.79, 0.18], [9.44, 5.85, 0.41], [1.59, 3.67, 6.36], [7.48, 2.57, 2.55], [5.82, 9.45, 7.63], [1.41, 9.02, 8.15], [1.08, 1.23, 6.59], [2.81, 10.75, 2.77], [3.27, 10.66, 5.94], [3.21, 1.93, 5.54], [3.91, 5.06, 5.21], [6.09, 5.92, 4.23], [6.78, 8.96, 5.26], [10.78, 4.5, 2.05], [3.01, 4.36, 8.35], [0.06, 9.07, 1.54], [6.73, 6.93, 10.37], [1.8, 8.34, 11.07], [5.59, 0.55, 10.0], [1.05, 2.38, 4.28], [5.36, 9.41, 2.56], [4.84, 4.33, 2.15], [6.76, 0.8, 0.99], [8.65, 2.35, 0.29], [9.06, 0.56, 6.92], [0.65, 5.23, 8.04], [8.92, 8.33, 11.0], [8.24, 10.44, 9.62], [9.17, 6.76, 6.0], [10.71, 9.92, 6.96], [0.43, 11.26, 8.84], [7.02, 5.46, 1.27], [7.59, 2.49, 6.66], [2.11, 8.18, 4.8], [2.14, 7.98, 2.27], [9.01, 6.2, 8.54], [9.23, 2.04, 4.83], [0.41, 6.63, 1.06], [4.7, 7.37, 5.81], [10.64, 0.09, 2.37], [4.93, 7.71, 0.66], [8.3, 9.51, 7.14], [3.86, 6.9, 3.5], [7.24, 8.02, 1.63], [9.71, 6.75, 2.73], [10.0, 2.93, 7.14], [2.62, 1.58, 1.37], [6.24, 3.21, 0.4], [4.34, 11.25, 0.8], [7.67, 4.95, 6.8], [1.45, 6.0, 3.68], [5.59, 3.69, 7.39], [3.39, 1.0, 7.87], [1.07, 11.07, 0.47], [9.94, 10.58, 0.1], [5.35, 0.88, 6.23], [1.06, 2.83, 8.69], [0.5, 2.3, 0.28], [7.11, 7.34, 7.3], [9.38, 10.27, 4.9]], "P": [[9.32, 10.37, 6.35], [9.23, 9.6, 10.29], [1.59, 1.31, 0.18], [11.03, 10.58, 1.2], [1.17, 7.98, 1.06], [10.32, 5.87, 1.7], [3.62, 0.55, 2.16], [5.74, 0.04, 0.1], [1.65, 2.27, 5.63], [8.4, 6.36, 7.2], [7.42, 2.32, 1.09], [5.79, 4.62, 1.07], [1.6, 4.07, 7.95], [0.2, 9.84, 8.36], [7.05, 3.73, 7.61], [2.31, 7.2, 3.69], [9.11, 2.1, 6.31], [5.92, 8.72, 1.4], [4.74, 6.26, 4.78], [5.25, 6.79, 10.61], [3.88, 0.67, 6.41], [6.81, 8.8, 6.74]]}}, "density": {"method": "The volume that VASP's r²SCAN+rVV10 gave after the learned potential's quench.", "known_error": "It was 4% from the measured density (root mean square) in 45 oxide glasses and dense films.", "g_per_cm3": 2.92}, "thermal_conductivity": {"method": "Calculated by the harmonic theory of Allen and Feldman, in r²SCAN+rVV10 without spin, by our plane-wave PAW DFT code. That relaxed the cell's atoms again at its volume, to 0.003 eV/Å, and found its force constants by perturbation theory, at 500 eV and Γ. They were interpolated to 4×4×4 wavevectors, with the long-ranged forces of the Born charges. A mode's diffusivity sums its couplings to the others by the heat flux, and we gave that sum's delta function a Gaussian's standard deviation of 1.2 meV, which is four spacings of the lower half of the modes. The modes have Bose–Einstein statistics, and the structure is frozen at every temperature. Anharmonicity, the long free paths of sound waves, any electrons' heat and a film's interfaces are left out.", "known_error": "It usually reads low, and it failed its check on films. For about 55 bulk oxide glasses at room temperature, it gave a median 0.8 of the measured value, and 0.65 to 1.1 for eight in ten. About a quarter of those were measured as diffusivities, which we multiplied by our own heat capacities. For 19 oxide and nitride films the median was 0.8 too, but that range was 0.5 to 1.6, and it predicted the changes between one laboratory's films no better than assuming none. In–Zn and In–Ga–Zn oxides read 0.45 to 0.75, and no oxide of Hf or Zr could be checked. Other temperatures are nearly unchecked, and the cold values can be much lower still, as Si₃N₄'s was at 100 K.", "at_300_k_w_per_m_k": 0.479, "along_x_y_and_z_at_300_k_w_per_m_k": [0.477, 0.582, 0.379], "by_temperature_w_per_m_k": {"100 K": 0.303, "150 K": 0.37, "200 K": 0.417, "250 K": 0.452, "300 K": 0.479, "400 K": 0.519, "500 K": 0.545, "600 K": 0.562}}, "dielectric_response": {"method": "Perturbation theory in r²SCAN+rVV10 by our DFT code, on a shifted 2×2×2 mesh, with the ions' part from the harmonic modes at Γ. One soft mode can dominate that part in a cell.", "known_error": "These weren't themselves checked against measurements. In 356 oxide cells both constants were a median 2% above those of a method in VASP, whose static constant erred by about 25% against measured oxides. That one was 1.6 to 1.8 times too high for five of nine films with much La or Zr, and only 0.4 to 0.6 of the four highest measured constants, those of Nb₂O₅, SrTa₂O₆, LaLuO₃ and a bismuth borate.", "electronic_dielectric_constant": 2.39, "static_dielectric_constant": 7.0, "mean_born_charges_e": {"Al": 2.96, "Ba": 2.69, "K": 1.22, "Na": 1.15, "O": -1.51, "P": 3.35}}, "run_times": ["r²SCAN+rVV10 relaxation, perturbation theory with a field and Allen–Feldman sums in our DFT code (103 atoms): 586 s on 16 vCPUs (AMD EPYC)."]}